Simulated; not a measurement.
{"formula": "Na2UTeO7", "space_group": "Ama2", "property": "lattice thermal conductivity", "of": {"temperature_K": 600}, "method": {"name": "the phonons' Boltzmann equation with three-phonon, four-phonon and isotope scattering, and wave-like tunnelling between branches, on forces from r²SCAN", "program": "The DFT code, phono3py 4.13 and FourPhonon 1.3, with our own scripts for the force constants", "known_error": "In our tests near 300 K, some in PBEsol, crystals that were too anharmonic for this method or had imaginary modes came out at 0.3 to 4 times the measured value."}, "notes": ["The crystal is taken as perfectly ordered, and any mixing of its elements on one kind of site, as in a solid solution, would usually lower the conductivity, and greatly if their masses differ widely.", "An element's sites are numbered in the order in which the structure lists them.", "Wavevectors q are in the reciprocal axes of the conventional cell. After ≡ comes the shortest equivalent one.", "The vibrations are calculated without spin–orbit coupling, which can shift them with such heavy atoms.", "The remaining notes are on the crystal's structure and ground state.", "Where empty 5f levels set the gap, that in r²SCAN can be far narrower than a hybrid functional's, and we haven't tested it against measurement.", "With spin–orbit coupling a gap in r²SCAN is usually too narrow, so it needn't be nearer the real one than the gap without."], "caution": "Some of these results are doubtful; see the notes after them.", "structure": {"cell": {"a": 7.534, "b": 10.406, "c": 7.531}, "sites": [["Na", "4a", 0, 0, 0], ["Na", "4b", 0.25, 0.2305, 0.2621], ["U", "4b", 0.25, 0.2373, 0.75], ["Te", "4a", 0, 0, 0.5188], ["O", "4b", 0.25, 0.0532, 0.5262], ["O", "4b", 0.25, 0.1474, 0.964], ["O", "4b", 0.25, 0.3279, 0.5401], ["O", "8c", 0.0175, 0.371, 0.1955], ["O", "8c", 0.0457, 0.3786, 0.8363]], "relaxed_in": "r²SCAN", "starting_structure": "a calculated one from the Materials Project"}, "values": {"conductivity_W_per_m_K": null}, "ground_state": {"method": "r²SCAN", "program": "dft", "energy_above_hull_meV_per_atom": 0, "magnetic_order": "none"}, "notes_on_the_results": {"notes": ["The conductivity isn't settled, since at 600 K the calculated widths of its phonons are on average 14.2% of their frequencies, and we trust this perturbation theory only up to 8%. Without four-phonon scattering, whose calculated rates are unsure once they are so high, the mean width would be 5.5%. The fitted force constants give no imaginary phonon.", "The solution itself came to 0.99 W/(m K), as a mean over directions. That and the figures below may be far off, and count as no values. In our tests, crystals that were too anharmonic mostly came out at 0.4 to 0.9 times their measured conductivities, but CuI at 4 times. The force constants were fitted to the forces in 70 randomly displaced supercells, with Born charges found by perturbation theory with r²SCAN.", "By direction, the solution came to 1.12 W/(m K) along a, 1.03 along b and 0.83 along c.", "The heat capacity is 2.87 MJ/(m³ K). In displacements as large as classical thermal motion's, the cubic forces are 20% of the harmonic ones. The strongest bonds set that figure, which says little of a loosely held atom. Over all the modes, most of which carry little heat, the phonons' widths are on average 14.2% of their frequencies, and would be 5.5% without four-phonon scattering. Four-phonon collisions make 31% of the scattering of those that carry the heat.", "Half of the heat is carried by phonons below 53 cm⁻¹, and nine tenths below 618, in a spectrum that reaches 848 and whose widest gap runs from 518 to 570. Half is carried by free paths of over 3.0 nm, in modes that hold 0.73% of the heat capacity. Half is carried by phonons that are faster than 2.3 km/s, and half by those that live longer than 1.3 ps. These medians follow whichever modes still carry the heat, so more scattering can raise them.", "By frequency, in steps of 100 cm⁻¹ from zero, the shares of the heat are 63, 6, 6, 6, 6, 2, 5 and 4%, with 2% above 800. By branch, counted from the lowest at each wavevector, the first 6 carry 19, 26, 15, 2, 1 and 0%, and the other 60 together 38%.", "These are the 8 modes with the largest shares of the heat on this mesh of 250 wavevectors, each with its number of equivalent wavevectors, its frequency, speed and lifetime, and their joint share: branch 3 at q = (0, 1/5, 0), ×2, 34 cm⁻¹, 5.2 km/s, 5.5 ps, 5.0%; branch 2 at q = (0, 1/5, 0), ×2, 22 cm⁻¹, 3.3 km/s, 11 ps, 4.2%; branch 2 at q = (1/5, 1/5, 0), ×4, 33 cm⁻¹, 2.7 km/s, 6.6 ps, 4.2%; branch 2 at q = (0, 0, 1/5), ×2, 28 cm⁻¹, 3.0 km/s, 7.2 ps, 3.5%; branch 1 at q = (1/5, 1/5, 0), ×4, 31 cm⁻¹, 2.8 km/s, 4.9 ps, 3.2%; branch 1 at q = (0, 0, 1/5), ×2, 23 cm⁻¹, 2.5 km/s, 9.6 ps, 3.2%; branch 2 at q = (1/5, 1/5, 1/5), ×8, 42 cm⁻¹, 2.5 km/s, 3.3 ps, 3.1%; branch 1 at q = (1/5, 0, 0), ×2, 23 cm⁻¹, 2.6 km/s, 7.3 ps, 2.7%. The modes nearest Γ also stand for the longer waves that the mesh misses, so their shares, and those of the lowest frequencies, depend on the mesh. The four-phonon rates are sampled at random, so the lifetime and share of a mode that is scattered mostly that way can be far off.", "It would be 33% higher without four-phonon scattering, the same with one isotope of each element, and the same by relaxation times. Tunnelling between modes gives 57% of it, or 0.56 W/(m K), which is left out of the shares of the heat above. Our own correction for the longest sound waves, which phono3py's mesh samples poorly, gives 7% of the conductivity. In grains of 100 nm, whose walls scatter every phonon, it is 0.96 W/(m K), or 97% as much. That includes 0.56 W/(m K) of tunnelling, which was calculated again with the walls' scattering added to the modes' widths. Of the heat in those grains, tunnelling aside, half is carried below 56 cm⁻¹ and nine tenths below 642, and the lowest three branches carry 56%. With tunnelling, the conductivity within such a grain is 1.10 W/(m K) along a, 0.98 along b and 0.79 along c. Tunnelling isn't calculated again for the mean values without four-phonon scattering and with one isotope of each element, but is held at 0.56 W/(m K).", "By the fitted force constants, the lowest optical mode at Γ is 75 cm⁻¹, with 53% of its kinetic energy on Na (51% on Na1) and 32% on U; and the lowest mode of the waves that double the cell, at the zone-boundary point q = (0, 0, 1) ≡ (0, 1, 0), is 38 cm⁻¹, with 59% of its kinetic energy on U and 37% on O (15% on O4 and 14% on O5). Under 40 cm⁻¹ the fit can be off by tens of cm⁻¹, and can hide a weak instability. A mode can be low because its atoms are heavy, so these shares needn't show which atom is held most loosely.", "At 600 K its phonons are strongly damped. Heat then also shifts their frequencies, which is left out, and can change the value by a third or more.", "A separate calculation of its harmonic spectrum, by frozen waves, found no imaginary mode at its own wavevectors."]}, "run_times": {"this_property": ["Drawing of randomly displaced supercells: 2 s on 4 vCPUs (Intel Xeon).", "r²SCAN single point, 51 runs: from 16 s (66 atoms, 4 k-points) to 2.4 min (110 atoms, 4 k-points) on 4 vCPUs, summing to 51 min.", "r²SCAN single point, 23 runs: from 8 s (88 atoms, 4 k-points) to 36 s (88 atoms, 2×2×2 k-mesh) on 16 vCPUs, summing to 7.0 min.", "r²SCAN DFPT permittivity and Born charges with their ground state (22 atoms, 60 k-points, 160-point k-mesh for the field's response in a reduced basis): 5.3 min on 16 vCPUs (Intel Xeon).", "phono3py and FourPhonon, phonon Boltzmann transport with three-phonon scattering and randomly sampled four-phonon processes, after a fit of force constants to given forces (22 atoms, 250 three-phonon q-points): 5.8 min on 16 vCPUs (AMD EPYC).", "Together these used 8.2 vCPU-hours."]}}